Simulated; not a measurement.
{"film": "amorphous In–Ga–Zn oxide (In:Ga:Zn = 10:1:1)", "defect": "one added H", "method": "Plane-wave PAW DFT in VASP 6.6.1, with the potentials In_d, Ga_d_GW, Zn, O and H, at 450 eV, in a periodic amorphous cell of about 72 metal atoms, made self-consistent at the one k-point (¼, ¼, ¼). Each run begins with a rough one in PBEsol, which in a charged cell gives a BRMIX warning, as it starts from neutral atoms. Every run is a single point at a structure that r²SCAN relaxed in our DFT code, in a cell that a learned potential had quenched. A defect's structure is a minimum from a search about one site. It needn't be the lowest there, nor its charge the stable one. The cell has one defect for about 100 O, and a uniform background cancels any charge. Its O are matched to the perfect film's by the least movement, which also names any vacant site, and a distance from the defect is from the nearest of that site and its H. r²SCAN and LAK are meta-GGAs, and HSE06 is a screened hybrid. A quadrupole coupling, as NMR sees it, is C_Q = eQV_zz/h, where V_zz is the largest principal value in size of the electric field gradient at the nucleus, with the atoms at rest and no spin. η is that tensor's asymmetry, from 0 to 1, and near 1 the sign of C_Q means little. Q is 2.85783 for ²H, −25.58 for ¹⁷O, 772 for ¹¹⁵In, 107 for ⁷¹Ga and 122 for ⁶⁷Zn, in mb (Pyykkö, Mol. Phys. 116, 1328, 2018), the last good to 8%. The cores are frozen, so their polarisation is left out. The atoms described are any H, any hydroxyl's O, the nearest metal to any H on metal and, where electrons are trapped, the nearby metal or pair of metals whose spheres gain most s electrons in r²SCAN. Beside an H, those must also match the metals that hold the electrons in our DFT code. If that leaves no O or no metal, the most changed one is added, which is that within 4 Å whose 1s level the defect moves most, up or down. In, Ga and Zn count as bonded to O within 2.65, 2.35 and 2.5 Å, and to H within 2.45, 2.2 and 2.25, and H to O within 1.3.", "film's_making": "The film is modelled by 7 cubic, periodic and stoichiometric cells of 177 atoms, with no surface and no hydrogen of their own. A learned potential cooled each from a melt, at 30 K/ps from 1,900 to 700 K, at no pressure. Most compositions were cooled more slowly, but those like this one then tend to crystallise. 1 more of this film's cells was dropped for beginning to crystallise. r²SCAN relaxed the cells to zero pressure, though a cube keeps a shear stress of about 1 GPa, and aged them: it put a vacancy (neutral, and +2) or a proton at each O, or a hydride beside each metal atom, relaxed, undid that and relaxed again, and kept any form that was over 0.04 eV lower with no O–O or metal–metal bond. A wider search can still find lower ones. A sputtered or ALD film isn't made so, and its structure may differ.", "known_errors": "Against PySCF's r²SCAN with all electrons in 11 small molecules, the gradients at In, Ga and Zn were on average 10 to 12% too small with the usual potentials, and 2 to 4% with semicore ones, which free the next s and p shells. With either they were about 4% too small at O, and 3% too large at H. In four cells of amorphous InGaZnO₄, semicore potentials raised In's by 10%, Ga's by 9% and Zn's by 4%. No value here is corrected for that. In five defects' cells with the usual potentials, a cutoff of 600 eV or four k-points moved an element's in r²SCAN by under 1% on average. No larger cell was tried, and no second code has repeated a film.", "lab_check": "Against seven measured couplings of Zn, Ga and O in crystalline oxides and hydroxides, r²SCAN's median miss was 20%, which misses our bar of 15%, LAK's 20% and HSE06's 18%. r²SCAN's were 20 to 26% too small at three Ga, 43% at the one Zn, and up to 17% too large at three O. With semicore potentials, which we tried afterwards, its median miss was 18%. We found none at In or H, or in a film.", "series": "Quadrupole couplings: added H atoms in amorphous In–Ga–Zn oxide (In:Ga:Zn = 10:1:1)", "cell": {"name": "cell 7, site 116", "atoms_with_no_defect": "In60 Ga6 Zn6 O105", "side_Å": 13.43, "film's_density_g/cm³": 6.57}, "charge": "−1", "hydrogen_is": "a hydroxyl", "atoms_within_4_Å_of_the_defect_or_described_below,_by_their_numbers_in_this_cell,_xyz_in_Å": "H 177: 0.00 0.00 0.00; O 106: 0.33 -0.49 -0.77; O 81: -0.33 2.21 -0.83; In 26: -0.67 1.76 1.65; In 51: -1.33 -1.73 -1.46; In 22: 1.36 1.43 -1.82; O 175: 2.37 1.10 0.65; In 5: 2.51 -1.02 0.05; O 130: 1.39 -2.05 1.50; In 12: 0.67 -0.60 2.87; Ga 62: -2.05 1.79 -1.46; O 116: -1.93 0.23 -2.42; O 140: -2.85 -1.52 0.32; O 88: -1.12 -1.79 2.69; O 78: 3.12 0.13 -1.62; O 75: -0.94 -3.43 -0.09; O 84: 2.06 -2.65 -1.27; O 74: -3.26 1.59 -0.09; Ga 65: -1.93 -2.78 1.39; Ga 64: 2.32 1.96 2.30; Zn 68: 1.10 -3.68 0.03; O 87: -0.47 -1.99 -3.32", "about_this_form": ["In r²SCAN this form's highest filled level lies over the conduction edge or within 0.3 eV of it, so in a larger cell the band may take its electrons.", "Its H is bonded as at charge +1, and metals nearby trap the two further electrons. Except in Ga-rich films with no In, such forms nearly always lie over their site's form at +1 in HSE06, even with the Fermi level at the conduction edge.", "The film doesn't go back once this defect is undone, so its changes include a lasting rearrangement."], "nuclei": [{"nucleus": "²H of atom 177", "is": "a hydroxyl's H", "neighbours_(and_how_many_O_each_metal_has)": "nearest O at 0.972 and 2.38 Å; its O has In at 2.19 Å (6 O), In at 2.39 Å (6 O), In at 2.42 Å (6 O)", "C_Q_MHz": {"r²SCAN": 0.284, "LAK": 0.283, "HSE06": 0.285}, "η": {"r²SCAN": 0.05, "LAK": 0.05, "HSE06": 0.05}}, {"nucleus": "¹⁷O of atom 106", "is": "a hydroxyl's O", "neighbours_(and_how_many_O_each_metal_has)": "In at 2.19 Å (6 O), In at 2.39 Å (6 O), In at 2.42 Å (6 O); H at 0.972 Å", "from_the_defect_Å": 0.97, "in_the_perfect_film": "Ga at 1.99 Å (5 O), In at 2.05 Å (6 O), In at 2.08 Å (6 O)", "moved_from_there_Å": 2.58, "in_the_perfect_film_in_r²SCAN": {"C_Q_MHz": 2.92, "η": 0.76}, "C_Q_MHz": {"r²SCAN": -6.03, "LAK": -6.35, "HSE06": -5.91}, "η": {"r²SCAN": 0.92, "LAK": 0.83, "HSE06": 0.97}}, {"nucleus": "¹¹⁵In of atom 26", "is": "a metal with a share of the trapped electrons", "neighbours": "O at 2.04, 2.29, 2.41 and 2.55 Å; nearest metal In at 2.98 Å", "from_the_defect_Å": 2.51, "in_the_perfect_film": "O at 2.05, 2.05, 2.23, 2.28, 2.38 and 2.40 Å; nearest metal Ga at 3.10 Å", "moved_from_there_Å": 0.3, "s_electrons_gained_in_r²SCAN": 0.23, "in_the_perfect_film_in_r²SCAN": {"C_Q_MHz": -375, "η": 0.59}, "C_Q_MHz": {"r²SCAN": -517, "LAK": -530, "HSE06": -546}, "η": {"r²SCAN": 0.21, "LAK": 0.2, "HSE06": 0.21}}], "other_atoms_within_4_Å": {"columns": "the atom (and its neighbours), its distance from the defect in Å, C_Q in MHz in the perfect film in r²SCAN, the same here in r²SCAN, LAK and HSE06, and η here in r²SCAN", "rows": ["O 81 (In3Ga) 2.38 -2.74 -2.53 -2.45 -2.66 0.21", "In 51 (6 O, was 5 O) 2.63 285 -128 -127 -136 0.82", "In 22 (6 O, was 5 O) 2.69 162 231 230 242 0.65", "O 175 (In2Ga) 2.70 4.08 -3.33 -3.13 -3.46 0.74", "In 5 (6 O, was 5 O) 2.71 -184 171 170 179 0.65", "O 130 (In3Zn) 2.89 3.22 3.40 3.18 3.53 0.46", "In 12 (5 O, was 6 O) 3.01 -234 -92 -85 -95 0.67", "Ga 62 (4 O, was 5 O) 3.09 19.2 13.5 13.6 13.8 0.55", "O 116 (In3Ga) 3.11 -2.30 -2.34 -2.21 -2.44 0.21", "O 140 (In2GaZn) 3.24 -1.18 -0.99 -0.84 -1.16 0.76", "O 88 (In2Ga) 3.43 -5.11 -5.04 -4.83 -5.26 0.54", "O 78 (In4) 3.51 2.20 -3.05 -2.84 -3.19 0.34", "O 75 (In2GaZn) 3.55 -2.46 2.17 2.05 2.33 0.76", "O 84 (In2Zn, was In3Zn) 3.59 2.03 1.76 1.67 1.80 0.79", "O 74 (In3Ga) 3.63 -2.24 -2.58 -2.43 -2.71 0.62", "Ga 65 (4 O) 3.66 17.9 14.8 14.9 15.5 0.09", "Ga 64 (4 O, was 5 O) 3.81 16.0 26.3 26.4 27.1 0.66", "Zn 68 (5 O, was 4 O) 3.84 26.2 -9.6 -9.6 -9.9 0.60", "O 87 (In3) 3.90 -5.06 5.17 4.72 5.50 0.66"]}, "run_times": ["r²SCAN ground state, with core levels and field gradients, in VASP, 2 runs (177 to 178 atoms): 436 to 959 s each on 16 vCPUs (AMD EPYC).", "LAK ground state, with core levels and field gradients, in VASP (178 atoms): 1,323 s on 16 vCPUs (Intel Xeon).", "HSE06 ground state, with core levels and field gradients, in VASP (178 atoms): 4,163 s on 16 vCPUs (AMD EPYC)."]}